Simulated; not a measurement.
{"formula": "BaScO(AsO4)", "space_group": "C2/c", "property": "elastic stiffness", "method": {"name": "r²SCAN, from the stresses under strains of about 1% with the atoms relaxed, at 0 K", "program": "dft", "known_error": "In our tests of r²SCAN on semiconductors and insulators without moments, the bulk modulus was typically 6% from the measured one (167 crystals), and the shear modulus 4%, mostly too high (57)."}, "notes": ["The constants are the independent ones, in Voigt's notation, with x along a and y in the plane of a and b.", "The remaining notes are on the crystal's structure and ground state.", "The gap in r²SCAN is typically 20 to 30% too narrow, by our tests."], "values": {"bulk_modulus_GPa": null, "shear_modulus_GPa": null, "young_modulus_GPa": null, "poisson_ratio": null, "elastically_stable": false, "density_g_per_cm3": 4.75}, "structure": {"cell": {"a": 7.164, "b": 9.616, "c": 7.427, "beta": 112.84}, "sites": [["Ba", "4e", 0, 0.33, 0.25], ["Sc", "4a", 0, 0, 0], ["As", "4e", 0, 0.6878, 0.25], ["O", "4e", 0, 0.0683, 0.25], ["O", "8f", 0.0953, 0.2106, 0.6187], ["O", "8f", 0.1783, 0.4164, 0.9112]], "relaxed_in": "r²SCAN", "starting_structure": "a calculated one from the Alexandria database"}, "ground_state": {"method": "r²SCAN", "program": "dft", "energy_above_hull_meV_per_atom": 62, "magnetic_order": "none"}, "notes_on_the_results": {"notes": ["The crystal is mechanically unstable, and has no moduli: a strain in the proportions ε₄ = 1, ε₆ = −0.4 lowers its energy."]}, "run_times": {"this_property": ["r²SCAN relaxation in a fixed cell for the elastic constants, 9 runs (16 atoms, 84 k-points): from 12 s (5 steps) to 27 s (6 steps) on 16 vCPUs, summing to 2.9 min."]}}